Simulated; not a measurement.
{"formula": "Zr4CoAl", "space_group": "I422", "property": "magnetic ground state among collinear orders", "method": {"name": "r²SCAN", "program": "dft", "known_error": "On metals of V to Ni other than oxides and halides in our tests, it told rightly whether a magnet has a net moment or is an antiferromagnet in 82 of 96, made strong magnets' net moments 14% too large on average, and gave moments to 13 of 22 that have no magnetic order. Its competing phases and elements may have used any of our builds. Put on one zero, their energies agreed within 0.13 meV per atom in nine of ten, but about one magnetic run in fifty ended in another state."}, "notes": ["The moments are spins alone, and a site's is that within a sphere whose radius is about 0.4 of its atom's shortest bond.", "Moments that are too large can reverse the polarisation's sign, as they do in iron.", "r²SCAN puts the magnetic metals Cr, Fe and Co too low in energy beside many of their compounds, so one that has been made can seem unstable, most of all where that element is among its competing phases.", "In our tests r²SCAN made most magnetic metals' net moments too large, a few by over half. A weak moment can be several times too large, and even a large one may not be real."], "caution": "Some of these results are doubtful; see the notes after them.", "structure": {"cell": {"a": 6.694, "c": 5.284}, "sites": [["Zr", "8j", 0.3403, 0.8403, 0.25], ["Co", "2a", 0, 0, 0], ["Al", "2b", 0, 0, 0.5]], "relaxed_in": "r²SCAN", "starting_structure": "a calculated one from the Alexandria database"}, "values": {"magnetic_order": "ferromagnetic", "kind_of_order_is_decided_in_this_method": true, "net_moment_μB_per_formula_unit": 0.34, "magnetisation_T": 0.034, "site_moments_μB": {"Zr": -0.09, "Co": 1.15}, "spin_polarisation_at_fermi_level_percent": -6, "list_of_orders": [{"order": "parallel spins", "energy_meV_per_magnetic_atom": 0}, {"order": "spins opposed in none of the Co–Co pairs at 5.28 Å, all at 5.42 Å and none at 6.69 Å", "energy_meV_per_magnetic_atom": 5.2}, {"order": "spins opposed in none of the Co–Co pairs at 5.28 Å, half at 5.42 Å and all at 6.69 Å", "energy_meV_per_magnetic_atom": 8.8}, {"order": "spins opposed in half of the Co–Co pairs at 5.28 Å, 1/4 at 5.42 Å and 1/4 at 6.69 Å", "energy_meV_per_magnetic_atom": 10.8}, {"order": "spins opposed in all of the Co–Co pairs at 5.28 Å, half at 5.42 Å and all at 6.69 Å", "energy_meV_per_magnetic_atom": 16.3}]}, "ground_state": {"method": "r²SCAN", "program": "dft", "energy_above_hull_meV_per_atom": 118}, "notes_on_the_results": {"notes": ["By their coarse meshes of k-points, the list's energies can be several meV off.", "The polarisation is averaged over about 0.1 eV, and is negative since it favours the minority spin.", "This is the lowest state found from eight collinear starts. The list's distances and energies, per Co, are from rougher runs with fewer k-points, on the structure relaxed from parallel spins. With the two compared states relaxed and with the full k-points, the best other state lies 4.6 meV per Co higher. The list leaves out further states, from +25 up."]}}